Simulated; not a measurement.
{"step": "As• + H₂O → As–OH + H", "site": "a dangling bond on As, backed by two Ga and one Al", "place": "1.0 Å into the GaAs from interface 2, the lower As-terminated (001) face of GaAs under Al₂O₃", "stack": "Al₂O₃ on As-terminated GaAs(001)", "series": ["a molecule that passivates one dangling bond and frees an H atom (at H107, a dangling bond on As, backed by two Ga and one Al) in a stack of Al₂O₃ on As-terminated GaAs(001), by the molecule", "the step X• + H₂O → X–OH + H (X is the site's own atom), at the dangling bonds in a stack of Al₂O₃ on As-terminated GaAs(001)"], "model": "The clean cell has 242 atoms and is 11.3 × 11.3 Å in the plane. It repeats 19 Å of GaAs and 12 Å of amorphous Al₂O₃, with no vacuum. The cell is a periodic stack of 19 Å of GaAs(001), at its own r²SCAN lattice in the plane, and 12 Å of amorphous Al₂O₃, of about 3.1 g/cm³. The channel's two faces have 12 As–Al and 4 As–H bonds, and 4 As–As between their own atoms. The film has just enough oxygen to close every shell. The learned potentials NEP89 and PET-MAD melted the film and cooled it over about 110 ps, with restraints that kept the faces' chosen bonds, the layers and a small dipole, and kept it from crystallising. It was chosen from several such quenches for a clean gap and a weak field in the channel, in r²SCAN. r²SCAN made and undid 24 defects in it, to let it settle, and relaxed its atoms and its period. A real interface has many local structures, and this is only one model. Its faces' As was allowed to bond to the film's metal but not to O, which sets a large dipole. Eight As atoms there are threefold. In HSE06 the film's bands, and probably its defects' levels with them, lie 1.0 eV lower against the channel than on a cation-terminated (001) face, and the barrier for electrons is 0.4 eV in place of 1.4. Measured barriers are nearer the latter.", "method": "Plane-wave PAW DFT in our DFT code, with waves that fade out about a cutoff of 510 eV and end at 561, the one k-point (¼, ¼, ¼) and 0.01 eV of Gaussian smearing. A model of springs sketched routes for this step, with its possible partners and the sides from which they meet. A learned potential followed those, and proposed 3 routes. The meta-GGA r²SCAN took a single point at each one's top, and relaxed the ends of each, with all atoms free in a fixed lattice. It ran a climbing-image nudged elastic band of five inner images on 2 of them, and the one with about the lowest top is given, with a preference for the named bonds and for low ends. The screened hybrid HSE06 then relaxed that route's ends and band again. The values in the double range-separated hybrid HISS and the long-range corrected hybrid LC-ωPBE are single points on HSE06's structures. The values in r²SCAN+rVV10 and the GGA RPBE are single points on r²SCAN's structures. The periodic images of each stage's fitted dipole are removed by this study's own model of layered dielectrics. Every functional's start, top and end were solved with a search for lower electronic states. This is one step at one site of one model, and another mechanism can be lower. The energies have no vibrations, tunnelling or temperature.", "known_errors": "Against 10 measured activation energies of H₂'s reaction with dangling bonds and of the H's loss, with zero-point terms, HSE06 was 0.35 eV off on average (16% of their size). That missed our marks, but beat predicting no change between like cases. The others' mean misses were: HISS 0.36 eV (17%), r²SCAN 0.39 eV (18%). At the Si and Ge of a channel, its barriers counted from H₂ in the gas were on average 0.33 eV too low (21%), and its energies to free an H atom 0.48 eV too high (18%). Some of the measured barriers count from H₂ dissolved in the oxide, which could move that first error by 0.1 eV (6%) either way. Those are all in Si, SiGe, SiC or SiO₂, and no other material's, passivant's or step's energy was checked. In 162 cases drawn at random, a wider search from another seed found a top over 0.1 eV lower in r²SCAN for 11, by up to 1.05 eV (65% of its barrier). In 124 cases, VASP's r²SCAN barrier on the same structures differed by 0.01 eV on average (0.9%).", "notes": ["In HSE06 and r²SCAN the H that is given off ends bonded to Ga9, and not as a free atom.", "In HSE06 and r²SCAN the program warned that an end may lie above its minimum, which would make the barrier from it too low.", "In HSE06 the end lies under 0.03 eV below the top, and so is hardly a minimum.", "In HSE06 the path from the end has to climb at least 0.57 eV out of a well past the top, which is more than its barrier. So no rate is given that way.", "In HSE06 the path passes a well of at least 0.57 eV, so it is more than one step, and only one of its tops was climbed.", "In HSE06 the path dips at least 0.15 eV under its start on that side of the top, so the barrier from that dip is higher.", "In r²SCAN the path from the end has to climb at least 0.48 eV out of a well past the top, which is more than its barrier. So no rate is given that way.", "In r²SCAN the path passes a well of at least 0.48 eV, so it is more than one step, and only one of its tops was climbed.", "In r²SCAN the path dips at least 0.21 eV under its start on that side of the top, so the barrier from that dip is higher.", "In r²SCAN another route's start, with the reactants placed otherwise, lies 0.61 eV under this one's, so the barrier from there is that much higher.", "In r²SCAN another route's end, with the products placed otherwise, lies 1.41 eV under this one's, so the barrier from there is that much higher."], "conventions": "The reaction energy is the end's less the start's. Each is this route's own local minimum, with the reactants or the products side by side, and their lowest form can lie well under it. Atoms keep their numbers in the clean stack, but for added ones and the site's own H, which follow those, and z runs across the layers. Each near atom is given in one periodic image, so a bond may cross the cell's edge. An IAO charge is an atom's charge in our DFT code's intrinsic atomic orbitals.", "bonds_in_HSE06": {"broken": ["O243–H245"], "formed": ["As3–O243", "Ga9–H245"]}, "barrier_eV": {"HSE06": 1.13, "HISS": 1.14, "LC-ωPBE": 1.07, "r²SCAN": 1.08, "r²SCAN+rVV10": 1.08, "RPBE": 1.13}, "reverse_barrier_eV": {"HSE06": 0.03, "HISS": 0.05, "LC-ωPBE": 0.1, "r²SCAN": 0.03, "r²SCAN+rVV10": 0.03, "RPBE": 0.0}, "reaction_energy_eV": {"HSE06": 1.1, "HISS": 1.09, "LC-ωPBE": 0.97, "r²SCAN": 1.04, "r²SCAN+rVV10": 1.05, "RPBE": 1.13}, "agreement_of_the_functionals": {"spread_of_the_barrier": "0.07 eV, or 6% of HSE06's barrier", "all_give_the_reaction_energy_one_sign": true}, "paths": {"HSE06": {"distance_along_it_angstrom": [0.0, 0.96, 1.85, 2.87, 3.49, 4.82, 5.18], "uncorrected_energy_eV": [0.0, 0.42, 0.3, -0.15, -0.08, 1.13, 1.1], "lengths_angstrom": {"As3–O243": [2.98, 2.67, 2.34, 1.9, 1.89, 1.89, 1.89], "Ga9–H245": [3.4, 3.1, 2.93, 2.76, 2.54, 1.93, 1.87], "O243–H245": [1.0, 1.63, 2.04, 2.32, 2.56, 3.73, 4.0]}}, "r²SCAN": {"distance_along_it_angstrom": [0.0, 1.46, 2.69, 4.25, 6.09, 7.93, 8.33], "uncorrected_energy_eV": [0.0, 0.26, -0.09, -0.06, -0.21, 1.08, 1.04], "lengths_angstrom": {"As3–O243": [2.97, 2.49, 1.92, 1.92, 1.91, 1.9, 1.9], "Ga9–H245": [3.41, 3.05, 3.0, 3.05, 2.62, 1.93, 1.87], "O243–H245": [1.01, 2.1, 2.15, 2.54, 2.39, 3.77, 4.07]}}}, "hydrogen's_vibrations_in_r²SCAN": {"moving_atoms_with_all_others_held": ["H245"], "harmonic_modes_per_cm": {"start": [721, 1241, 2728], "top": ["301i", 581, 675], "end": [372, 623, 755]}, "zero_point_energy_to_add_eV": {"barrier": {"H": -0.213, "D": -0.151}, "reverse_barrier": {"H": -0.031, "D": -0.022}, "reaction_energy": {"H": -0.182, "D": -0.129}}}, "electrons_in_HSE06": {"gap of GaAs, eV": 1.25, "start": {"iao_charges": {"O243": -0.67, "H244": 0.36, "H245": 0.36, "As3": -0.21}, "hirshfeld_spins": {"As3": 0.58}, "localised orbitals over the valence edge of GaAs": [{"eV": 0.89, "spin": "down", "filling": 0.0, "largest_shares": {"As3": 0.42, "H244": 0.07}}]}, "top": {"iao_charges": {"O243": -0.7, "H244": 0.37, "H245": -0.04, "As3": 0.22}, "hirshfeld_spins": {"As6": 0.19, "H245": 0.17, "Ga9": 0.14, "Al180": 0.08}, "localised orbitals over the valence edge of GaAs": [{"eV": 0.53, "spin": "up", "filling": 1.0, "largest_shares": {"H245": 0.2, "As6": 0.18, "Ga9": 0.1, "Al180": 0.07}}]}, "end": {"iao_charges": {"O243": -0.7, "H244": 0.38, "H245": -0.05, "As3": 0.22}, "hirshfeld_spins": {"As6": 0.28, "H245": 0.2, "Ga9": 0.1, "Al180": 0.08}, "localised orbitals over the valence edge of GaAs": [{"eV": -0.17, "spin": "up", "filling": 1.0, "largest_shares": {"As6": 0.22, "H245": 0.2, "Al180": 0.06, "Ga9": 0.05}}, {"eV": 1.07, "spin": "down", "filling": 0.0, "largest_shares": {"H245": 0.21, "As6": 0.17, "Ga9": 0.1, "Al180": 0.05}}]}}, "ends_in_HSE06": {"start": [{"atom": "O243", "bonds_angstrom": {"H244": 0.979, "H245": 1.001, "Al184": 1.914}, "bond_angles_degrees": [106.3, 115.4, 118.9]}, {"atom": "H244", "bonds_angstrom": {"O243": 0.979}}, {"atom": "H245", "bonds_angstrom": {"O243": 1.001}}, {"atom": "As3", "bonds_angstrom": {"Ga11": 2.46, "Ga12": 2.474}, "bond_angles_degrees": [102.3]}], "end": [{"atom": "O243", "bonds_angstrom": {"H244": 0.981, "Al184": 1.882, "As3": 1.891}, "bond_angles_degrees": [115.9, 116.4, 121.9]}, {"atom": "H244", "bonds_angstrom": {"O243": 0.981}}, {"atom": "H245", "bonds_angstrom": {"Ga9": 1.871}}, {"atom": "As3", "bonds_angstrom": {"O243": 1.891, "Ga11": 2.443, "Ga12": 2.46}, "bond_angles_degrees": [99.7, 100.5, 105.5]}]}, "near_atoms_in_HSE06_angstrom": {"start": {"H245": [0.9, 1.05, -2.37], "Ga9": [1.03, -1.64, -0.29], "As6": [-0.49, -0.65, -1.88], "Ga16": [-1.58, 1.14, -0.51], "As17": [2.51, -0.27, 1.22], "As24": [-0.25, 2.52, 1.17], "H244": [2.09, 2.01, -1.93], "Ga27": [1.11, 1.12, 2.67], "As22": [-0.23, -2.99, 1.37], "As21": [-3.1, -0.2, 1.09], "Ga30": [-1.76, -1.59, 2.67], "O243": [1.46, 1.83, -2.67], "Ga12": [4.01, 1.18, -0.14], "Ga11": [1.37, 3.97, 0.01], "As3": [3.48, 3.38, -1.12], "Al180": [0.32, -0.5, -4.41], "O202": [-1.71, 0.01, -4.46], "O196": [2.16, -0.13, -4.28], "O215": [0.32, 1.51, -4.89], "Al184": [2.14, 1.72, -4.45], "Al117": [-1.41, 1.64, -5.01], "Ga10": [3.89, -4.52, 0.0], "As19": [2.6, 5.43, 1.53], "As20": [5.49, 2.59, 1.3], "O125": [4.0, 1.89, -4.18], "O208": [2.17, 3.61, -4.61], "Al221": [4.08, 3.7, -4.48], "As4": [-5.36, -5.41, -1.15], "O116": [4.09, 5.46, -3.95]}, "top, those over 0.1 Å from the start": {"H245": [0.0, 0.0, 0.0], "Ga9": [1.0, -1.64, -0.18], "As6": [-0.42, -0.51, -1.82], "Ga16": [-1.7, 1.15, -0.42], "As24": [-0.37, 2.5, 1.25], "H244": [1.26, 1.24, -2.2], "O243": [1.8, 1.95, -2.62], "Ga12": [3.91, 1.12, -0.14], "Ga11": [1.19, 3.91, 0.01], "As3": [2.9, 2.94, -1.45], "As19": [2.57, 5.34, 1.43], "As20": [5.41, 2.57, 1.24]}, "end, those over 0.1 Å from the start": {"H245": [-0.18, -0.08, 0.22], "Ga9": [0.9, -1.57, -0.13], "Ga16": [-1.67, 1.1, -0.41], "As24": [-0.37, 2.51, 1.25], "H244": [1.27, 1.23, -2.2], "As22": [-0.31, -3.05, 1.41], "As21": [-3.18, -0.25, 1.11], "O243": [1.79, 1.95, -2.61], "Ga12": [3.91, 1.11, -0.14], "Ga11": [1.19, 3.91, 0.01], "As3": [2.9, 2.94, -1.44], "As19": [2.57, 5.34, 1.43], "As20": [5.4, 2.56, 1.24]}}, "other_routes_in_r²SCAN": ["Its top lies 1.11 eV under the given one's, and in it As3–O243 doesn't change as named."], "run_times": ["r²SCAN relaxation in our DFT code (242 atoms): 146 s on 16 vCPUs (AMD EPYC).", "r²SCAN single point with a search for lower states in our DFT code, 5 runs (241 to 244 atoms): 100 to 565 s each on 32 vCPUs (AMD EPYC, AMD EPYC 9755, Intel Xeon).", "sketches of the reaction's routes from a model of springs: 3 s on 2 vCPUs (AMD EPYC).", "searches for saddles and their ends with a learned potential, and not DFT (244 atoms): 85 s on one shared H100.", "r²SCAN single point in our DFT code, 3 runs (244 atoms): 195 to 275 s each on 16 vCPUs (Intel Xeon 6975P-C, Intel Xeon Platinum 8488C).", "r²SCAN relaxation of a reaction's end in our DFT code, 9 runs (241 to 244 atoms): 431 to 847 s each on 16 vCPUs (AMD EPYC 9755, Intel Xeon, Intel Xeon 6975P-C).", "r²SCAN elastic band in our DFT code, 2 runs (244 atoms): 1,777 to 4,138 s each on 32 vCPUs (AMD EPYC, Intel Xeon).", "HSE06 relaxation in our DFT code (242 atoms): 32 s on one H200.", "HSE06 single point with a search for lower states in our DFT code (242 atoms): 48 s on one H200.", "HSE06 relaxation of a reaction's end in our DFT code, 2 runs (241 to 244 atoms): 1,518 to 1,723 s each on 32 vCPUs (AMD EPYC, AMD EPYC 9755).", "HSE06 relaxation of a reaction's end in our DFT code (244 atoms): 30 s on one H100.", "HSE06 elastic band in our DFT code (244 atoms): 476 s on one H100.", "HSE06 single point with a search for lower states in our DFT code, 3 runs (244 atoms): 51 to 54 s each on one H100.", "HSE06 single point with a search for lower states in our DFT code (241 atoms): 2,234 s on 32 vCPUs (AMD EPYC).", "HISS single point with a search for lower states in our DFT code, 3 runs (244 atoms): 62 to 65 s each on one H100.", "HISS single point with a search for lower states in our DFT code (242 atoms): 74 s on one H200.", "HISS single point with a search for lower states in our DFT code (241 atoms): 2,384 s on 32 vCPUs (Intel Xeon).", "RPBE single point with a search for lower states in our DFT code, 5 runs (241 to 244 atoms): 111 to 459 s each on 32 vCPUs (AMD EPYC, AMD EPYC 9755, Intel Xeon).", "r²SCAN+rVV10 single point with a search for lower states in our DFT code, 5 runs (241 to 244 atoms): 139 to 630 s each on 32 vCPUs (AMD EPYC, AMD EPYC 9755).", "LC-ωPBE single point with a search for lower states in our DFT code, 3 runs (244 atoms): 115 to 128 s each on one H100.", "LC-ωPBE single point with a search for lower states in our DFT code (242 atoms): 105 s on one H200.", "LC-ωPBE single point with a search for lower states in our DFT code (241 atoms): 11,595 s on 32 vCPUs (Intel Xeon).", "r²SCAN displacements of hydrogen in our DFT code, 3 runs (244 atoms): 864 to 1,192 s each on 16 vCPUs (Intel Xeon, Intel Xeon 6975P-C, Intel Xeon Platinum 8488C)."]}